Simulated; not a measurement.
{"formula": "La2Ni3CuAs4", "space_group": "P-4m2", "property": "plasma frequency and Fermi velocity", "method": {"name": "r²SCAN", "program": "The DFT code and BoltzTraP2 26.3.1", "known_error": "In our tests on 28 metals, its plasma frequencies missed the measured ones by 13% in the median and were mostly too high, most of all in the magnets Fe and FeSn, at 1.7 and 2.6 times the measured."}, "notes": ["BoltzTraP2 interpolated the bands from 1904 irreducible k-points. The sums over the Fermi surface are at 300 K, without spin–orbit coupling. The plasma frequency is Drude's, unscreened. All electrons are taken to have one mean free path λ, which isn't calculated. Correlations that make electrons heavier are left out."], "values": {"plasma_frequency_eV": 3.28, "rms_fermi_velocity_1e5_m_per_s": 4.52, "resistivity_times_mean_free_path_1e-16_ohm_m2": 22.2, "lowest_plasma_frequency_eV": 2.63, "highest_plasma_frequency_eV": 3.56, "resistivity_times_mean_free_path_along_best_axis_1e-16_ohm_m2": 18.8, "resistivity_times_mean_free_path_along_worst_axis_1e-16_ohm_m2": 34.9}, "structure": {"cell": {"a": 4.272, "c": 9.477}, "sites": [["La", "2g", 0, 0.5, 0.2496], ["Ni", "1a", 0, 0, 0], ["Ni", "2g", 0, 0.5, 0.6119], ["Cu", "1b", 0.5, 0.5, 0], ["As", "1c", 0.5, 0.5, 0.5], ["As", "1d", 0, 0, 0.5], ["As", "2g", 0, 0.5, 0.8673]], "relaxed_in": "r²SCAN", "starting_structure": "a calculated one from the Alexandria database"}, "ground_state": {"method": "r²SCAN", "program": "dft", "energy_above_hull_meV_per_atom": 3, "magnetic_order": "none"}, "notes_on_the_results": {"notes": ["The plasma frequency is 3.56 eV in the ab plane and 2.63 along c, with a root mean square of 3.28. On their own k-mesh, these sums have 0.35 states per eV and atom at the Fermi level.", "The resistivity times λ is 18.8 × 10⁻¹⁶ Ω m² in the ab plane and 34.9 along c, with a harmonic mean of 22.2."]}, "run_times": {"this_property": ["r²SCAN single point with band energies (10 atoms, 294 k-points, bands at 56 k-points): 28 s on 4 vCPUs (AMD EPYC).", "r²SCAN single point with band energies, 9 runs (10 atoms, 294 k-points): from 12 s (bands at 126 k-points) to 47 s (bands at 752 k-points) on 16 vCPUs (AMD EPYC), summing to 4.6 min.", "BoltzTraP2, band interpolation and Boltzmann transport, 5 runs (10 atoms, 6 bands): from 4 s (56 irreducible k-points) to 39 s (1,904 irreducible k-points) on 4 vCPUs (AMD EPYC), summing to 63 s.", "Together these used 80 vCPU-minutes."]}}